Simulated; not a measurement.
{"formula": "Ca2Co12P7", "space_group": "P-6", "property": "surface energy and work function", "of": {"face": "(1 1 -2 0)", "terminations": ["CoP, with P at 0.44 Å beneath it as cut", "Co, with Ca2P at 0.18 Å beneath it as cut"]}, "method": {"name": "r²SCAN on a slab", "program": "dft", "known_error": "In our r²SCAN tests on four faces of Fe and Ni, work functions were 0.25 to 1.0 eV too low, and Fe's mean surface energy matched measurement; other magnets' are untested."}, "notes": ["The slab was started in the crystal's magnetic order, and no other was tried at the face.", "The surface stress is rough: in our test on one face of a metal, it went from 0.8 to 1.9 N/m with the mesh and the thickness.", "The moments are sizes, for each element's outermost atoms, however deep those lie. Each is within a sphere whose radius is about 0.4 of its atom's shortest bond, so a change in that bond at the face changes the value by that alone.", "The slab's two sides differ, so its energy and stress are their means, and any pair of numbers is in the order of the terminations.", "The slab is bare and stoichiometric. A learned potential (PET-OMat) chose its cut and starting positions, from which r²SCAN relaxed it, with its middle held. A reconstruction may have been missed, and no other thickness was tried.", "The remaining notes are on the crystal's structure and ground state.", "r²SCAN can give a metal moments that are too large, or that the real one lacks, and can choose the wrong order."], "caution": "Some of these results are doubtful; see the notes after them.", "structure": {"cell": {"a": 8.929, "c": 3.592}, "sites": [["Ca", "1a", 0, 0, 0], ["Ca", "1d", "1/3", "2/3", 0.5], ["Co", "3j", 0.093, 0.391, 0], ["Co", "3j", 0.3938, 0.2166, 0], ["Co", "3k", 0.0505, 0.7647, 0.5], ["Co", "3k", 0.5476, 0.1246, 0.5], ["P", "1e", "2/3", "1/3", 0], ["P", "3j", 0.0794, 0.6347, 0], ["P", "3k", 0.264, 0.0428, 0.5]], "relaxed_in": "r²SCAN", "starting_structure": "a measured one from the Crystallography Open Database", "slab": {"atoms": 63, "thickness_A": 13.4, "surface_cell": {"a": 3.59, "b": 15.47, "gamma": 90.0}}}, "values": {"mean_surface_energy_J_per_m2": 1.95, "work_function_eV": [4.59, 3.06], "mean_tensile_surface_stress_averaged_over_directions_N_per_m": 1.1, "outer_atoms_move_out_from_slab_middle_A": [{"P": -0.14, "Co": -0.14}, {"Co": -0.09}], "moment_within_spheres_of_topmost_atoms_μB": [{"Co": 1.22}, {"Co": 1.37}], "their_moment_within_spheres_in_the_crystal_μB": [{"Co": 0.18}, {"Co": 0.46}]}, "ground_state": {"method": "r²SCAN", "program": "dft", "energy_above_hull_meV_per_atom": 0, "magnetic_order": "ferromagnetic"}, "notes_on_the_results": {"notes": ["The cut breaks 19.8 Co–Co (2.55 to 2.81 Å), 18.0 Co–P (2.12 to 2.58 Å) and 10.8 Ca–P (2.79 to 2.83 Å) bonds per nm², for the two new faces together.", "Another cut of this face, which the learned potential puts about as low or lower, wasn't calculated to the end or failed a check."]}, "run_times": {"this_property": ["The learned potential PET-OMat, first guess at the structure, which DFT may not use (21 atoms): 8 s on 4 vCPUs (Intel Xeon).", "The learned potential PET-OMat, screening and relaxations of candidate slabs, 5 runs: from 43 s to 3.8 min (both of those: at most 96 atoms, 1 face) on 16 vCPUs (AMD EPYC), summing to 12 min.", "r²SCAN relaxation in a fixed cell, 4 runs (spin-polarised, cell with vacuum): from 4.3 min (63 atoms, 25 k-points, 7 steps) to 8.3 min (63 atoms, 33 k-points, 7 steps) on 16 vCPUs (AMD EPYC), summing to 25 min.", "r²SCAN single point, 4 runs (spin-polarised, cell with vacuum): from 2.6 min (63 atoms, 49 k-points) to 7.7 min (63 atoms, 64 k-points) on 16 vCPUs (AMD EPYC), summing to 22 min.", "r²SCAN single point, 3 runs (21 atoms, spin-polarised): from 94 s (931 k-points) to 4.5 min (1,008 k-points) on 16 vCPUs, summing to 8.4 min.", "Together these used 18 vCPU-hours.", "These runs were for 4 cuts of its faces together."]}}